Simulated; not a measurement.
{"formula": "Na4Ga3Ge3O12Br", "space_group": "P-43n", "property": "spin–orbit splittings at the band edges", "method": {"name": "r²SCAN with spin–orbit coupling", "program": "dft", "known_error": "In our tests on 11 semiconductors with no atom heavier than tellurium, r²SCAN's split-off energies were typically 5% under the measured ones (in Carrier and Wei, arXiv:cond-mat/0403409), while its gaps are usually too narrow, and its spin splittings have had only one test against measurement (Sakano et al., arXiv:1205.3005)."}, "notes": ["The bands, and so the gap, were made self-consistent with spin–orbit coupling, with no atom moved.", "The remaining notes are on the crystal's structure and ground state.", "The gap in r²SCAN is typically 20 to 30% too narrow, by our tests."], "structure": {"cell": {"a": 9.176}, "sites": [["Na", "8e", 0.1768, 0.1768, 0.1768], ["Ga", "6c", 0.25, 0.5, 0], ["Ge", "6d", 0.25, 0, 0.5], ["O", "24i", 0.0787, 0.3604, 0.6467], ["Br", "2a", 0, 0, 0]], "relaxed_in": "r²SCAN", "starting_structure": "a calculated one from the Materials Cloud three-dimensional crystals database, as copied in the data set Massive Atomic Diversity"}, "values": {"r²SCAN_gap_without_the_coupling_eV": 4.08, "r²SCAN_gap_with_the_coupling_eV": 3.96, "valence_top_at": "Γ", "conduction_bottom_at": "Γ", "valence_spin_splitting_meV": 0, "conduction_spin_splitting_meV": 0, "conduction_spin_splitting_coefficient_α_eV_Å": "under 0.05"}, "ground_state": {"method": "r²SCAN", "program": "dft", "energy_above_hull_meV_per_atom": 0, "magnetic_order": "none"}, "notes_on_the_results": {"notes": ["Without the coupling, the valence edge at Γ is a threefold level. With it, the second pair of levels there lies under 1 meV lower than the first, and the third 45 meV lower. The closest fit to one threefold level has a split-off energy of 45 meV. That doesn't count as a value, since without the coupling another level lies only 57 meV beyond it, and may be among those pairs.", "Without the coupling, the conduction edge isn't a threefold level that lies clear of the other bands, so it gets no split-off energy.", "Spins at the valence edge: the band's two branches lie within 1 meV of each other. At Γ the level is fourfold, or nearly, so no one linear coefficient describes it.", "Spins at the conduction edge: the band's two branches lie within 1 meV of each other. Near Γ they have no splitting that is linear in k, or one with a coefficient under 0.05 eV Å."]}, "run_times": {"this_property": ["r²SCAN+SOC single point with band energies (46 atoms, 3×3×3 k-mesh, with a search for the band edges over many further k-points): 2.4 min on 16 vCPUs (AMD EPYC)."]}}